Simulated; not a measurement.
{"formula": "Ba4CaMg", "space_group": "P4/mmm", "property": "magnetic moments under pressure", "method": {"name": "r²SCAN, from cells of slightly less and more volume with the shape and atoms relaxed, at 0 K", "program": "dft", "known_error": "In our tests of r²SCAN on three strongly magnetic metals, the net moment's fall with pressure was within 12% of the measured one in two of them, but three times too small in YFe₂, and in 29 crystals whose d ln m/d ln V was 1 or more, another meta-GGA found no magnetic order in half, and typically differed by a factor of two in the rest."}, "caution": "The crystal's structure or ground state is in some doubt; see the notes after the results.", "structure": {"cell": {"a": 4.433, "c": 16.691}, "sites": [["Ba", "2g", 0, 0, 0.3739], ["Ba", "2h", 0.5, 0.5, 0.1678], ["Ca", "1a", 0, 0, 0], ["Mg", "1d", 0.5, 0.5, 0.5]], "relaxed_in": "r²SCAN", "starting_structure": "a calculated one from the Alexandria database"}, "values": {"log_moment_slope_with_log_volume": 0.13, "hydrostatic_bulk_modulus_GPa": 10.9}, "ground_state": {"method": "r²SCAN", "program": "dft", "energy_above_hull_meV_per_atom": 22, "magnetic_order": "antiferromagnetic"}, "notes_on_the_results": {"notes": ["With 2% less and more volume (steps of 0.02 in ln V), and the shape and atoms relaxed, in the same magnetic order, the pressure changes by +0.22 and −0.21 GPa, which is a bulk modulus of 10.9 GPa. Each 1% of volume changes a by 0.31% and c by 0.39%.", "The integral of the spin density's size, which is 0.42 μB per atom, changes by −0.23% when squeezed and by +0.28% when stretched, so d ln m/d ln V is 0.13.", "The remaining notes are on the crystal's structure and ground state.", "DFT often gives a metal weak moments that the real one lacks, so this one's may not be real.", "In its magnetic order, a distortion shifts atoms by up to 0.02 Å, which is averaged out in the structure that is given."]}, "run_times": {"this_property": ["r²SCAN relaxation in a fixed cell, 9 runs (12 atoms, 144 k-points, spin-polarised): from 57 s (1 step) to 3.1 min (3 steps) on 16 vCPUs, summing to 14 min."]}}